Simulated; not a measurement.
{"formula": "BaCaCo2Fe2O7", "space_group": "P1", "property": "Bader charges", "method": {"name": "r²SCAN+U (U = 2.3 eV on Co and 2.5 eV on Fe), with Bader's analysis of the density", "program": "our DFT code", "known_error": "In our tests on over 100 crystals, our DFT code's and VASP's mean charges of an element differed by 0.01 e in the median, and by about 0.3 e at most, in perchlorates, where our DFT code's match a calculation with all the electrons."}, "notes": ["Sites are numbered by element in the order of the structure's list, and are given only where an element's atoms differ by 0.05 e or more.", "A Bader charge is not an oxidation state: in a salt it's usually smaller, and in an alloy it also counts how the atoms share the space.", "Our own script averages the atoms' charges, and gives any maximum of the density on a bond between two like atoms of a non-metal or metalloid to those atoms.", "The remaining notes are on the crystal's structure and ground state.", "In our tests on oxides, the gap in r²SCAN with a U missed measured ones by 0.5 eV on average, and was about as often too wide as too narrow.", "r²SCAN+U can choose the wrong magnetic order, or give one to a crystal that really has none."], "caution": "The crystal's structure or ground state is in some doubt; see the notes after the results.", "values": {"mean_charges_e": {"Ba": 1.6, "Ca": 1.6, "Co": 1.27, "Fe": 1.76, "O": -1.32}, "charges_of_unlike_sites_e": {"O1": -1.29, "O2": -1.35, "O3": -1.31, "O4": -1.35, "O5": -1.32, "O6": -1.34, "O7": -1.34, "O8": -1.35, "O9": -1.29, "O10": -1.33, "O11": -1.3, "O12": -1.31, "O13": -1.31, "O14": -1.33}, "mean_basin_volumes_Å3": {"Ba": 25.0, "Ca": 11.7, "Co": 11.0, "Fe": 9.5, "O": 14.7}}, "structure": {"cell": {"a": 6.369, "b": 6.377, "c": 10.261, "alpha": 89.72, "beta": 89.83, "gamma": 60.15}, "sites": [["Ba", "1a", 0, 0, 0], ["Ba", "1a", 0.3296, 0.3375, 0.5581], ["Ca", "1a", 0.0006, 0.0026, 0.6562], ["Ca", "1a", 0.3322, 0.3367, 0.1551], ["Co", "1a", 0.0068, 0.5152, 0.8474], ["Co", "1a", 0.324, 0.8702, 0.3483], ["Co", "1a", 0.4734, 0.0132, 0.8468], ["Co", "1a", 0.5143, 0.4771, 0.8452], ["Fe", "1a", 0.6624, 0.6763, 0.5975], ["Fe", "1a", 0.6642, 0.6687, 0.0872], ["Fe", "1a", 0.8165, 0.333, 0.3453], ["Fe", "1a", 0.8656, 0.813, 0.3415], ["O", "1a", 0.1365, 0.2058, 0.3016], ["O", "1a", 0.143, 0.1899, 0.7861], ["O", "1a", 0.185, 0.6762, 0.2886], ["O", "1a", 0.1877, 0.6623, 0.7793], ["O", "1a", 0.3571, 0.8932, 0.5332], ["O", "1a", 0.437, 0.9815, 0.0361], ["O", "1a", 0.5835, 0.4389, 0.0338], ["O", "1a", 0.6579, 0.1523, 0.7786], ["O", "1a", 0.665, 0.6717, 0.7791], ["O", "1a", 0.6741, 0.6663, 0.2781], ["O", "1a", 0.6892, 0.1384, 0.292], ["O", "1a", 0.7602, 0.3676, 0.5253], ["O", "1a", 0.8763, 0.7704, 0.5225], ["O", "1a", 0.9769, 0.5854, 0.0351]], "relaxed_in": "r²SCAN+U (U = 2.3 eV on Co and 2.5 eV on Fe)", "starting_structure": "a calculated one from the Materials Project"}, "ground_state": {"method": "r²SCAN+U", "program": "our DFT code", "energy_above_hull_meV_per_atom": 15, "magnetic_order": "antiferromagnetic"}, "notes_on_the_results": {"notes": ["The remaining notes are on the crystal's structure and ground state.", "The crystal's relaxation began in space group Cm with 26 atoms in the primitive cell, and didn't keep that symmetry."]}, "run_times": {"this_property": ["Our DFT code, r²SCAN+U single point with Bader charges (52 atoms, 54 k-points, spin-polarised): 14 min on 16 vCPUs (Intel Xeon)."]}}